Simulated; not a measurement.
{"material": "amorphous SiO₂/largely crystalline HfO₂ with an oxide layer of 75% Zr and 25% Ce", "family": "dipole layers between amorphous silica and largely crystalline hafnia", "design": {"dopant": "Ce", "codopant": "Zr", "share": 75}, "added_cations_1e14_per_cm2": {"Ce": 1.81, "Zr": 5.44}, "method": "Learned potentials made this structure. NEP89 quenched the two films, and PET-MAD relaxed them, and then, with every mass set to 25 u, melted the middle of the stack at 5000 K, held it at 3200 K for 4.5 ps, cooled it to 1400 K in 9 ps and then to 100 K, and relaxed it. r²SCAN at 500 eV (PAW, Γ point, dipole correction) then relaxed it for up to 12 steps, towards 0.12 eV/Å. Atoms tagged 0 stayed where the potentials put them, and those tagged 2 moved as one body. The undoped stacks' and crystalline oxides' values were calculated beforehand in the DFT code, with the same PAW files. A threshold shift is the vacuum step of a blank, which is the same stack with a layer of HfO₂, less this stack's.", "check_against_measurements": "This method missed its check: for six elements, differences between mean shifts were 0.32 V off, where 0.25 was allowed and predicting no change gives 0.44. That supports a large change's direction, and not its size. The other quantities are unchecked. No measured shift was compared for Ce. No measured shift was compared for Zr.", "limits": "There is no silicon channel, gate metal or fixed charge, and the layer was put at the interface by hand. The potentials have no explicit long-range electrostatics. PET-MAD's energies favour large dipoles more than r²SCAN's do, so it probably exaggerates differences between layers. The slab's free faces can set its gap. The melt's height is fixed by an assumed volume for each oxide, which the added thickness mostly repeats.", "note": "This is one small glass. Its step scatters from glass to glass by 0.6 to 1.2 V, depending on the layer, so only the mean of many is a prediction. A state's shares are as the DFT code divides it among the atoms, and another division would give other shares.", "zero_of_the_shifts": "The blank only adds HfO₂ to HfO₂, which should shift nothing, yet its vacuum step lies 0.26 ± 0.05 V from that of the stack with no layer, for an unknown cause. So the zero of these shifts is unsure by about that much, and those from the blank were mostly more negative than the measured ones.", "threshold_shift_of_all_cells_V": {"mean": -0.289, "standard_error": 0.06, "cells": 124, "mean_from_the_stack_with_no_layer": -0.02}, "r2SCAN": {"vacuum_step_hafnia_less_silica_eV": -2.22, "slab_gap_eV": 1.688, "highest_filled_state_shares": {"O": 0.93, "Si": 0.02, "Hf": 0.01, "Zr": 0.02, "Ce": 0.01}, "lowest_empty_state_shares": {"O": 0.05, "Si": 0.0, "Hf": 0.0, "Zr": 0.01, "Ce": 0.95}, "threshold_shift_V": 0.576, "largest_force_left_eV_per_angstrom": 0.106, "dopants": {"Ce": {"effective_coordination_number": 5.95, "oxygen_bond_angstrom": 2.272, "share_of_its_oxygens_on_Si": 0.08, "share_of_its_oxygens_on_Hf": 0.92}, "Zr": {"effective_coordination_number": 5.17, "oxygen_bond_angstrom": 2.08, "share_of_its_oxygens_on_Si": 0.12, "share_of_its_oxygens_on_Hf": 0.85}}, "Si_O_Si_bridges": 43, "oxygens_on_one_Si": 10, "O_O_bonds": 0}, "structure_from_the_learned_potentials": {"cell_angstrom": [10.5, 10.5, 29.0], "elements": "O Si Si O O Si Si O O Si O O Si O O O O O Si O O O O O O O O O Si O O Si O O O Si Si O O O Si O O O Si O O Si O O Si Si Si O Si O O O O Si O O Si Si Si O Si Si O O O O O O Hf O Hf Hf O O O O Hf Hf O Hf O O O O O O Hf Hf O O Hf Hf O O Hf O O Hf Hf O O O O Hf Hf O O Hf O O Hf O O O O O Hf O O Hf O Hf O Hf O O O O Hf O O O Hf O O O O Hf Zr Zr O Zr O Zr Zr O O O O Ce O Ce O O O Zr O O O O O O", "tags": "011101000001011010001111010101010000000011110111101000111001010111011001112211222121221112221211221122122221111211211122121212111222221211221121111111111111111111111111", "positions_angstrom": [[0.079, 10.281, 7.557], [6.286, 2.33, 11.548], [7.418, 5.719, 10.807], [2.341, 9.99, 15.949], [1.404, 2.57, 7.354], [7.16, 3.485, 8.951], [5.028, 10.358, 6.922], [2.867, 2.865, 5.243], [10.083, 4.404, 7.577], [9.795, 4.608, 5.966], [2.537, 8.238, 8.326], [8.627, 2.976, 9.435], [1.362, 2.436, 5.732], [1.448, 1.487, 14.554], [3.771, 10.012, 10.757], [9.0, 10.304, 5.398], [7.924, 7.214, 10.517], [5.268, 10.115, 8.501], [1.043, 3.939, 8.153], [8.203, 4.44, 5.614], [8.51, 9.243, 9.059], [5.901, 5.873, 11.384], [10.277, 2.603, 11.641], [0.574, 8.936, 10.042], [4.459, 1.349, 6.618], [0.519, 10.324, 12.406], [0.972, 0.906, 5.342], [4.84, 7.791, 9.81], [0.024, 10.211, 5.92], [1.758, 4.209, 12.104], [4.045, 9.175, 6.389], [3.568, 0.719, 11.828], [6.815, 3.069, 7.398], [0.403, 8.743, 5.399], [2.076, 5.134, 7.759], [9.358, 0.05, 8.61], [3.682, 5.298, 7.98], [0.218, 3.483, 5.205], [10.279, 6.094, 5.516], [7.656, 1.917, 5.279], [4.571, 6.434, 10.658], [1.28, 6.484, 10.002], [8.405, 4.968, 11.871], [1.16, 3.496, 9.683], [0.621, 7.326, 6.139], [4.035, 5.355, 9.559], [6.391, 3.317, 12.819], [5.028, 9.385, 9.935], [6.441, 9.518, 10.735], [2.228, 7.192, 5.928], [10.482, 9.07, 11.575], [4.264, 2.882, 6.089], [7.805, 0.562, 6.143], [8.265, 0.832, 7.689], [9.115, 2.042, 10.65], [6.075, 2.868, 10.014], [7.243, 5.066, 9.303], [6.435, 10.212, 6.139], [4.238, 3.925, 7.347], [2.774, 0.605, 14.79], [4.31, 6.599, 7.227], [8.854, 9.3, 11.663], [3.308, 7.849, 6.937], [1.332, 2.967, 11.202], [1.126, 7.76, 9.031], [9.86, 0.826, 9.903], [7.058, 3.302, 5.827], [7.872, 8.81, 10.478], [3.494, 6.709, 11.826], [5.545, 3.432, 5.21], [0.199, 7.421, 7.723], [7.791, 1.631, 11.495], [9.632, 7.328, 20.097], [7.075, 4.144, 19.425], [4.26, 3.822, 22.269], [0.378, 3.825, 23.744], [5.896, 9.127, 19.561], [3.179, 7.529, 18.505], [5.675, 5.577, 21.786], [3.146, 5.572, 21.981], [2.82, 0.321, 23.792], [4.805, 1.819, 17.961], [6.924, 2.071, 23.37], [0.369, 5.492, 19.71], [8.397, 5.572, 21.981], [6.924, 9.071, 23.37], [2.193, 4.208, 16.624], [4.105, 5.744, 18.228], [7.087, 3.6, 15.43], [8.069, 7.32, 23.793], [5.629, 3.825, 23.741], [5.673, 2.075, 21.784], [1.639, 6.165, 11.935], [1.675, 9.07, 23.371], [9.436, 7.39, 16.275], [1.742, 4.094, 19.366], [1.674, 5.571, 23.372], [4.261, 7.322, 22.271], [4.525, 3.819, 20.034], [6.816, 0.35, 15.924], [1.674, 2.071, 23.369], [0.379, 0.325, 23.743], [2.249, 1.74, 18.478], [9.512, 3.822, 22.269], [9.511, 7.324, 22.27], [0.378, 7.326, 23.746], [0.424, 2.076, 21.786], [10.481, 8.922, 14.533], [10.243, 0.403, 20.052], [8.376, 7.265, 18.227], [5.718, 5.578, 19.614], [3.147, 9.071, 21.981], [1.631, 7.174, 19.7], [10.27, 0.562, 14.144], [8.07, 0.321, 23.792], [0.166, 7.581, 12.238], [6.02, 5.43, 15.683], [6.951, 7.22, 19.711], [2.819, 7.319, 23.794], [3.146, 2.074, 21.98], [4.326, 6.269, 15.135], [8.396, 9.073, 21.981], [5.865, 2.094, 16.164], [2.82, 3.821, 23.795], [7.273, 0.213, 19.417], [9.51, 0.323, 22.268], [4.479, 9.051, 18.008], [0.42, 8.996, 19.738], [9.698, 8.983, 18.151], [4.26, 0.323, 22.269], [5.628, 0.326, 23.742], [0.425, 5.576, 21.787], [8.396, 2.073, 21.98], [5.628, 7.325, 23.745], [3.387, 0.27, 17.705], [0.425, 9.075, 21.785], [1.217, 6.092, 14.045], [7.425, 5.969, 14.298], [6.925, 5.571, 23.371], [5.675, 9.075, 21.786], [4.454, 7.453, 20.143], [9.816, 3.8, 20.243], [8.07, 3.821, 23.794], [0.5, 2.277, 19.497], [0.468, 8.907, 16.446], [8.198, 3.785, 13.638], [7.068, 5.855, 17.319], [8.767, 3.954, 17.059], [7.422, 2.197, 17.566], [3.388, 3.62, 18.096], [2.47, 5.799, 15.556], [7.156, 8.84, 17.778], [9.994, 2.619, 17.84], [9.827, 0.168, 16.199], [1.923, 7.278, 16.81], [9.483, 6.817, 14.266], [8.95, 1.99, 14.013], [6.309, 2.162, 19.66], [4.895, 3.91, 16.55], [3.328, 0.143, 13.341], [3.956, 1.246, 15.724], [8.109, 0.122, 17.37], [9.611, 5.505, 18.135], [1.899, 9.442, 18.441], [4.61, 0.21, 20.084], [5.024, 1.407, 11.879], [9.468, 4.562, 15.254], [2.403, 1.752, 11.357]]}, "structure_after_r2SCAN": {"cell_angstrom": [10.5, 10.5, 29.0], "elements": "O Si Si O O Si Si O O Si O O Si O O O O O Si O O O O O O O O O Si O O Si O O O Si Si O O O Si O O O Si O O Si O O Si Si Si O Si O O O O Si O O Si Si Si O Si Si O O O O O O Hf O Hf Hf O O O O Hf Hf O Hf O O O O O O Hf Hf O O Hf Hf O O Hf O O Hf Hf O O O O Hf Hf O O Hf O O Hf O O O O O Hf O O Hf O Hf O Hf O O O O Hf O O O Hf O O O O Hf Zr Zr O Zr O Zr Zr O O O O Ce O Ce O O O Zr O O O O O O", "tags": "011101000001011010001111010101010000000011110111101000111001010111011001112211222121221112221211221122122221111211211122121212111222221211221121111111111111111111111111", "positions_angstrom": [[0.079, 10.281, 7.557], [6.378, 2.417, 11.58], [7.449, 5.775, 10.698], [2.411, 10.499, 15.863], [1.404, 2.57, 7.354], [7.218, 3.546, 8.924], [5.028, 10.358, 6.922], [2.867, 2.865, 5.243], [10.083, 4.404, 7.577], [9.795, 4.608, 5.966], [2.537, 8.238, 8.326], [8.681, 3.037, 9.432], [1.362, 2.436, 5.732], [1.531, 1.852, 14.268], [3.806, 10.068, 10.748], [9.0, 10.304, 5.398], [7.962, 7.276, 10.545], [5.268, 10.115, 8.501], [1.043, 3.939, 8.153], [8.203, 4.44, 5.614], [8.504, 9.262, 9.074], [5.943, 5.864, 11.304], [10.358, 2.565, 11.65], [0.562, 8.993, 9.966], [4.459, 1.349, 6.618], [0.603, 10.495, 12.224], [0.972, 0.906, 5.342], [4.86, 7.815, 9.808], [0.024, 10.211, 5.92], [1.729, 4.299, 12.102], [4.045, 9.175, 6.389], [3.653, 0.822, 11.762], [6.815, 3.069, 7.398], [0.403, 8.743, 5.399], [2.076, 5.134, 7.759], [9.358, 0.05, 8.61], [3.682, 5.298, 7.98], [0.218, 3.483, 5.205], [10.279, 6.094, 5.516], [7.656, 1.917, 5.279], [4.598, 6.449, 10.632], [1.288, 6.532, 10.011], [8.439, 4.998, 11.74], [1.143, 3.536, 9.688], [0.621, 7.326, 6.139], [4.028, 5.367, 9.559], [6.458, 3.363, 12.898], [5.055, 9.408, 9.939], [6.453, 9.55, 10.764], [2.228, 7.192, 5.928], [10.53, 9.198, 11.5], [4.264, 2.882, 6.089], [7.805, 0.562, 6.143], [8.265, 0.832, 7.689], [9.162, 2.088, 10.633], [6.173, 3.014, 10.068], [7.312, 5.15, 9.184], [6.435, 10.212, 6.139], [4.238, 3.925, 7.347], [2.853, 1.009, 14.633], [4.31, 6.599, 7.227], [8.896, 9.374, 11.676], [3.308, 7.849, 6.937], [1.382, 3.034, 11.195], [1.124, 7.782, 9.011], [9.864, 0.857, 9.879], [7.058, 3.302, 5.827], [7.891, 8.868, 10.509], [3.554, 6.729, 11.831], [5.545, 3.432, 5.21], [0.199, 7.421, 7.723], [7.854, 1.674, 11.495], [9.796, 7.899, 19.943], [7.243, 4.691, 19.08], [4.473, 4.404, 22.11], [0.591, 4.407, 23.584], [6.06, 9.687, 19.392], [3.324, 8.109, 18.368], [5.888, 6.159, 21.627], [3.358, 6.154, 21.822], [3.032, 0.903, 23.632], [4.893, 2.365, 17.77], [7.136, 2.653, 23.21], [0.523, 6.06, 19.554], [8.61, 6.155, 21.822], [7.137, 9.653, 23.21], [2.25, 4.751, 16.566], [4.247, 6.319, 18.064], [7.147, 4.157, 15.376], [8.282, 7.903, 23.634], [5.842, 4.407, 23.582], [5.885, 2.657, 21.624], [1.689, 6.251, 11.924], [1.888, 9.652, 23.212], [9.548, 7.888, 16.184], [1.895, 4.654, 19.252], [1.887, 6.153, 23.212], [4.474, 7.905, 22.111], [4.734, 4.399, 19.866], [6.85, 0.875, 15.75], [1.887, 2.654, 23.21], [0.591, 0.907, 23.583], [2.364, 2.301, 18.328], [9.724, 4.404, 22.11], [9.723, 7.906, 22.11], [0.59, 7.909, 23.586], [0.636, 2.658, 21.626], [10.596, 9.321, 14.386], [10.398, 0.97, 19.925], [8.528, 7.832, 18.099], [5.902, 6.151, 19.389], [3.36, 9.653, 21.822], [1.782, 7.735, 19.548], [10.347, 0.948, 13.872], [8.282, 0.903, 23.633], [0.25, 7.734, 12.205], [6.107, 6.001, 15.561], [7.113, 7.797, 19.591], [3.032, 7.901, 23.634], [3.359, 2.656, 21.821], [4.448, 6.859, 14.993], [8.609, 9.655, 21.822], [5.908, 2.62, 15.954], [3.033, 4.403, 23.636], [7.429, 0.765, 19.234], [9.723, 0.905, 22.109], [4.62, 9.644, 17.86], [0.568, 9.569, 19.586], [9.84, 9.563, 18.0], [4.472, 0.905, 22.109], [5.84, 0.908, 23.583], [0.638, 6.159, 21.628], [8.609, 2.655, 21.82], [5.84, 7.908, 23.585], [3.484, 0.823, 17.535], [0.637, 9.658, 21.626], [1.324, 6.384, 14.01], [7.507, 6.452, 14.134], [7.138, 6.153, 23.212], [5.888, 9.657, 21.627], [4.624, 8.028, 19.974], [9.971, 4.376, 20.089], [8.283, 4.403, 23.634], [0.638, 2.837, 19.357], [0.558, 9.399, 16.282], [8.239, 4.132, 13.599], [7.097, 6.495, 17.212], [8.782, 4.458, 17.038], [7.49, 2.69, 17.378], [3.509, 4.166, 17.965], [2.625, 6.311, 15.482], [7.289, 9.385, 17.61], [10.039, 3.097, 17.746], [9.898, 0.63, 15.94], [2.047, 7.825, 16.684], [9.569, 7.194, 14.203], [9.03, 2.403, 13.958], [6.423, 2.687, 19.468], [4.925, 4.46, 16.35], [3.393, 0.304, 13.291], [4.007, 1.766, 15.508], [8.206, 0.67, 17.146], [9.698, 6.042, 18.024], [2.081, 10.01, 18.366], [4.823, 0.81, 19.949], [5.117, 1.474, 11.823], [9.494, 5.051, 15.204], [2.527, 1.893, 11.29]]}, "run_times": ["melt and quench of 2 cells with the learned potential PET-MAD, 64 runs (168 atoms): 2,177 to 7,781 s each on 4 vCPUs (AMD EPYC, Intel Xeon).", "r²SCAN relaxation, 128 runs (168 atoms): 385 to 3,536 s each on 16 vCPUs (AMD EPYC, Intel Xeon).", "HSE06 single point, 4 runs (168 atoms): 550 to 2,776 s each on 16 vCPUs (AMD EPYC, Intel Xeon)."]}